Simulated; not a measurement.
{"formula": "RbCaMnCl5", "space_group": "C2/c", "property": "band gap", "method": {"name": "HSE06, without phonons or spin–orbit coupling", "program": "dft"}, "notes": ["Excitations within a partly filled d shell can absorb light far below this gap.", "The remaining notes are on the crystal's structure and ground state.", "r²SCAN+U+rVV10 can choose the wrong magnetic order, or give one to a crystal that really has none."], "caution": "The crystal's structure or ground state is in some doubt; see the notes after the results.", "values": {"band_gap_eV": 5.67, "gap_type": "direct", "valence_top_at": "Γ", "conduction_bottom_at": "Γ", "least_direct_gap_eV": 5.67, "sizes_of_the_largest_moments_within_atomic_spheres_μB": {"Mn": 4.36}}, "structure": {"cell": {"a": 8.853, "b": 12.116, "c": 9.656, "beta": 111.88}, "sites": [["Rb", "4e", 0, 0.3462, 0.25], ["Ca", "4a", 0, 0, 0], ["Mn", "4e", 0, 0.684, 0.25], ["Cl", "4e", 0, 0.0844, 0.25], ["Cl", "8f", 0.116, 0.2062, 0.6126], ["Cl", "8f", 0.1817, 0.4305, 0.9409]], "relaxed_in": "r²SCAN+U+rVV10 (U = 1.7 eV on Mn)", "starting_structure": "a calculated one from the Alexandria database"}, "ground_state": {"method": "r²SCAN+U+rVV10", "program": "dft", "energy_above_hull_meV_per_atom": 55, "band_gap_eV": 4.84, "magnetic_order": "ferromagnetic", "kind_of_order_is_decided_in_this_method": false}, "notes_on_the_results": {"notes": ["Both edges belong to the majority spin.", "The remaining notes are on the crystal's structure and ground state.", "The magnetic order is undecided, since the lowest states are too close to rank with confidence.", "The gap depends on the order: in r²SCAN+U+rVV10 and on the same k-points, another state, with opposed spins and no net moment, has a gap that is 0.25 eV wider."], "on_the_method": {"known_error": "We have no test on such salts of divalent manganese, and in our tests on ten ionic halides without moments, to which it gave 4 to 6 eV, HSE06 was 1.1 to 2.6 eV narrower than the measured band gap."}}, "run_times": {"this_property": ["HSE06 single point with band energies (16 atoms, 18 k-points, bands at 5 k-points, spin-polarised): 39 s on 16 vCPUs (Intel Xeon)."]}}